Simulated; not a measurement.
{"formula": "CaCr2O7", "space_group": "P2_1", "property": "spin–orbit splittings at the band edges", "method": {"name": "r²SCAN with spin–orbit coupling", "program": "dft", "known_error": "In our tests on 11 semiconductors with no atom heavier than tellurium, r²SCAN's split-off energies were typically 5% under the measured ones (in Carrier and Wei, arXiv:cond-mat/0403409), while its gaps are usually too narrow, and its spin splittings have had only one test against measurement (Sakano et al., arXiv:1205.3005)."}, "notes": ["The bands, and so the gap, were made self-consistent with spin–orbit coupling, with no atom moved.", "Coordinates of k are in the reciprocal axes of the conventional cell.", "The remaining notes are on the crystal's structure and ground state.", "In a chromate or an alkali metal's vanadate, the gap in r²SCAN can be too wide, as four were by 15 to 23% in our tests."], "structure": {"cell": {"a": 6.745, "b": 7.249, "c": 7.215, "beta": 104.95}, "sites": [["Ca", "2a", 0.1295, 0, 0.0324], ["Cr", "2a", 0.2485, 0.9132, 0.571], ["Cr", "2a", 0.3527, 0.4981, 0.0871], ["O", "2a", 0.1093, 0.9855, 0.7079], ["O", "2a", 0.1745, -0.0011, 0.357], ["O", "2a", 0.198, 0.3215, 0.0368], ["O", "2a", 0.2018, 0.6773, 0.0515], ["O", "2a", 0.2496, 0.6967, 0.5658], ["O", "2a", 0.494, 0.4908, 0.32], ["O", "2a", 0.4921, 0.0022, 0.0467]], "relaxed_in": "r²SCAN", "starting_structure": "a calculated one from the Alexandria database"}, "values": {"r²SCAN_gap_without_the_coupling_eV": 2.53, "r²SCAN_gap_with_the_coupling_eV": 2.53, "valence_top_at": "Γ", "conduction_bottom_at": "near k = (0.04, 0.04, 0.25)", "valence_spin_splitting_meV": 0, "valence_spin_splitting_coefficient_α_eV_Å": "under 0.05", "conduction_spin_splitting_meV": 7}, "ground_state": {"method": "r²SCAN", "program": "dft", "energy_above_hull_meV_per_atom": 41, "magnetic_order": "none"}, "notes_on_the_results": {"notes": ["Without the coupling, neither edge is a threefold level that lies clear of the other bands, so no split-off energy is given.", "Spins at the valence edge: the band's two branches lie within 1 meV of each other. Near Γ they have no splitting that is linear in k, or one with a coefficient under 0.05 eV Å.", "Spins at the conduction edge: the band's two branches lie 7.5 meV apart. The edge is a valley away from the k-points at which time reversal makes them meet, so it has no linear coefficient."]}, "run_times": {"this_property": ["r²SCAN+SOC single point with band energies (20 atoms, 30 k-points, with a search for the band edges over many further k-points): 1.8 min on 16 vCPUs (AMD EPYC)."]}}